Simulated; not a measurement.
{"material": "amorphous Ni₆₇W₁₇Zr₁₆", "family": "amorphous metals", "design": {"base": "Ni", "second": "Zr", "second_percent": 16, "third": "W", "third_percent": 17, "fourth": null, "fourth_percent": 0}, "nominal_atomic_percent": {"Ni": 67.0, "W": 17.0, "Zr": 16.0}, "method": "One cell of this glass, which learned potentials quenched from the melt and DFT then relaxed. One cell's values scatter about the glass's. So fast a quench leaves more disorder than a real glass has, and the composition may really crystallise or unmix. VASP then calculated the cells in r²SCAN at one k-point, without spin. A cell counts as relaxed if no force is over 0.15 eV/Å. For the moduli, our DFT code relaxed the atoms of this cell further, to a tolerance of 0.01 eV/Å, in r²SCAN at one k-point, at VASP's volume and with spin treated as in VASP. No atom moved by more than 0.04 Å. Our DFT code then relaxed the atoms again under each of six strains, at ±1%. A cell gives no moduli if an atom then moves by over 0.15 Å. One k-point is coarse for a metal, so a finer mesh could move the moduli either way. The moduli are Voigt's averages, an upper bound. Neighbours are counted within the mean of their solid-angle shells, and their means are over the atoms. The mean bond length is over all those pairs. The check against measurements used each kind of bond's median instead, and not this mean. The formation energy is from the elements' crystals and molecules, whose runs had their own cutoff and k-meshes, with no correction.", "check_against_measurements": {"summary": "Against measurements on amorphous metals, this method's mean error, and its root-mean-square error in a change, were: density 3% high and 9% (31 cases); Young's modulus 9% low and 17% (58 cases, and 2 with no value). Over amorphous materials of all sorts, they were 1% high and 2% for 50 bond lengths, and 1% high and 13% for 53 coordination numbers. No formation energy or thermal conductivity was compared. Magnetisations were compared almost only for alloys rich in Fe, Co and Ni. The spins start parallel, so a dilute alloy can keep a moment here and really be no ferromagnet, as Co₄₅Y₅₅ did, with 0.12 T. Moduli for which DFT relaxed the atoms under strain, as here, weren't compared with measurements. In those that were, a learned potential proposed how the atoms shift, which relaxes them less fully, and so gives stiffer values. So this record's method is probably further below measured moduli, on average, than that comparison shows.", "properties": {"density": {"bar": "missed, with an error in a change of 9%, against a bar of 5.5% and 80% for predicting no change", "least_change_taken_as_resolved": "10%"}, "Young's modulus": {"bar": "unchecked", "least_change_taken_as_resolved": "22%"}}}, "atoms_in_the_cell": {"Ni": 67, "W": 17, "Zr": 16}, "density_g_per_cm3": 10.655, "youngs_modulus_gpa": 123.139, "mean_coordination": 12.1, "mean_bond_length_angstrom": 2.681, "formation_energy_ev_per_atom": -0.085, "bulk_modulus_gpa": 200.486, "shear_modulus_gpa": 44.053, "failures": [], "structure_from_the_learned_potential": {"cubic_cell_side_angstrom": 10.997, "positions_angstrom": {"Ni": [[10.763, 8.068, 1.269], [1.386, 4.692, 3.622], [9.996, 8.953, 6.037], [7.587, 10.442, 10.4], [9.123, 6.738, 6.397], [6.653, 7.348, 3.04], [10.55, 6.572, 10.36], [2.135, 2.485, 10.324], [3.57, 3.753, 8.829], [0.042, 0.939, 3.806], [1.603, 3.691, 1.472], [3.013, 5.636, 2.095], [2.918, 3.261, 6.556], [4.212, 10.261, 8.59], [7.672, 8.487, 5.571], [1.665, 7.184, 8.874], [6.626, 7.329, 7.378], [9.922, 10.863, 0.016], [6.092, 8.651, 9.529], [9.334, 10.268, 4.143], [1.042, 3.317, 8.228], [3.489, 8.617, 10.192], [4.935, 3.48, 5.211], [10.495, 5.79, 4.397], [6.695, 4.754, 0.615], [8.207, 10.913, 6.29], [3.902, 6.096, 9.528], [0.007, 10.112, 2.252], [9.409, 4.343, 5.91], [8.262, 5.41, 3.227], [6.322, 6.135, 9.499], [5.052, 5.131, 7.306], [4.388, 1.605, 9.694], [0.812, 4.325, 5.993], [3.843, 9.646, 4.082], [1.35, 0.428, 5.911], [2.372, 5.371, 7.512], [8.784, 0.8, 8.605], [4.965, 2.314, 7.351], [7.56, 2.435, 7.277], [3.458, 10.036, 6.342], [8.115, 1.29, 4.05], [8.523, 6.934, 8.878], [2.555, 0.557, 3.224], [1.932, 7.125, 0.399], [10.48, 8.03, 8.187], [6.3, 1.22, 5.663], [3.576, 1.467, 1.188], [4.171, 7.392, 3.262], [9.121, 4.545, 1.123], [8.49, 4.775, 9.866], [9.529, 3.19, 8.336], [4.78, 10.716, 2.27], [5.998, 1.958, 0.419], [1.403, 7.199, 3.319], [9.382, 0.945, 2.118], [3.434, 3.327, 3.128], [5.236, 7.981, 5.314], [0.109, 1.312, 9.449], [2.717, 0.007, 10.511], [2.816, 7.937, 5.333], [1.487, 9.121, 7.214], [6.475, 9.077, 1.289], [9.309, 8.761, 10.276], [7.13, 0.391, 1.762], [8.74, 9.526, 1.649], [5.906, 9.767, 6.806]], "W": [[0.216, 5.722, 1.678], [7.69, 5.025, 7.496], [5.13, 10.558, 10.907], [7.345, 3.427, 4.941], [10.654, 5.426, 8.176], [6.69, 5.992, 5.173], [5.411, 1.889, 3.202], [8.159, 9.232, 8.077], [1.805, 5.029, 10.109], [6.357, 0.482, 8.387], [3.922, 1.112, 5.251], [10.773, 3.699, 10.51], [7.44, 3.057, 2.269], [0.719, 6.929, 6.232], [10.627, 10.583, 7.764], [1.705, 2.507, 4.606], [5.595, 4.937, 3.028]], "Zr": [[8.565, 2.044, 10.786], [2.449, 1.076, 8.043], [9.326, 7.797, 3.565], [6.136, 3.535, 9.295], [10.063, 1.826, 6.166], [2.635, 9.243, 1.748], [0.868, 1.255, 1.182], [10.121, 3.337, 3.308], [0.871, 9.337, 10.071], [3.399, 5.533, 4.994], [4.922, 7.076, 0.726], [4.182, 3.852, 0.619], [1.031, 9.509, 4.513], [6.552, 10.032, 3.992], [8.114, 6.963, 0.624], [4.029, 7.759, 7.684]]}}, "structure_relaxed_by_dft": {"cubic_cell_side_angstrom": 10.99, "positions_angstrom": {"Ni": [[10.796, 8.027, 1.379], [1.438, 4.584, 3.62], [10.094, 9.042, 6.064], [7.508, 10.48, 10.37], [9.139, 6.818, 6.427], [6.698, 7.362, 3.007], [10.539, 6.614, 10.409], [2.145, 2.514, 10.279], [3.6, 3.801, 8.838], [0.073, 0.912, 3.785], [1.665, 3.686, 1.438], [3.086, 5.554, 2.106], [2.962, 3.348, 6.572], [4.145, 10.278, 8.519], [7.688, 8.509, 5.579], [1.668, 7.208, 8.901], [6.63, 7.306, 7.357], [9.841, 10.902, 10.986], [6.081, 8.652, 9.495], [9.341, 10.281, 4.16], [1.045, 3.343, 8.23], [3.464, 8.623, 10.148], [4.958, 3.467, 5.236], [10.628, 5.849, 4.342], [6.727, 4.704, 0.568], [8.136, 10.907, 6.296], [3.877, 6.141, 9.572], [10.956, 10.142, 2.176], [9.419, 4.466, 5.814], [8.286, 5.406, 3.238], [6.287, 6.134, 9.482], [5.062, 5.158, 7.279], [4.354, 1.627, 9.659], [0.783, 4.265, 5.979], [3.865, 9.671, 4.082], [1.073, 0.256, 5.997], [2.364, 5.406, 7.479], [8.71, 0.844, 8.637], [4.92, 2.279, 7.355], [7.495, 2.417, 7.288], [3.351, 10.029, 6.312], [8.083, 1.272, 4.007], [8.48, 6.953, 8.928], [2.648, 0.641, 3.166], [2.009, 7.103, 0.48], [10.451, 8.035, 8.244], [6.286, 1.235, 5.626], [3.577, 1.394, 1.101], [4.135, 7.445, 3.19], [9.162, 4.525, 1.162], [8.489, 4.783, 9.88], [9.502, 3.219, 8.281], [4.84, 10.691, 2.227], [6.037, 1.868, 0.338], [1.547, 7.17, 3.22], [9.384, 0.994, 2.108], [3.399, 3.223, 3.159], [5.23, 7.931, 5.266], [0.107, 1.365, 9.493], [2.635, 0.009, 10.392], [2.803, 7.912, 5.352], [1.446, 9.127, 7.266], [6.471, 9.063, 1.225], [9.219, 8.772, 10.32], [7.179, 0.387, 1.741], [8.714, 9.488, 1.694], [5.851, 9.742, 6.796]], "W": [[0.265, 5.686, 1.702], [7.762, 5.047, 7.482], [5.057, 10.537, 10.841], [7.381, 3.418, 4.942], [10.639, 5.457, 8.229], [6.672, 5.955, 5.149], [5.42, 1.85, 3.209], [8.16, 9.222, 8.052], [1.798, 5.043, 10.101], [6.3, 0.472, 8.403], [3.919, 1.075, 5.288], [10.788, 3.739, 10.487], [7.426, 3.04, 2.267], [0.707, 6.95, 6.299], [10.564, 10.594, 7.926], [1.717, 2.366, 4.752], [5.63, 4.868, 3.06]], "Zr": [[8.567, 2.121, 10.757], [2.375, 1.12, 7.96], [9.326, 7.789, 3.635], [6.147, 3.545, 9.245], [9.947, 1.809, 6.162], [2.696, 9.327, 1.694], [0.877, 1.256, 1.144], [10.148, 3.328, 3.371], [0.781, 9.279, 10.179], [3.402, 5.515, 4.943], [4.949, 7.031, 0.753], [4.248, 3.794, 0.642], [1.11, 9.43, 4.387], [6.556, 9.991, 3.988], [8.14, 6.906, 0.691], [4.032, 7.738, 7.642]]}}, "run_times": ["melt and quench on the learned potential PET-MAD-S 1.6, 6 runs (100 atoms): 4,211 to 6,060 s each on 4 vCPUs (AMD EPYC, Intel Xeon).", "tight r²SCAN relaxation in our DFT code, 6 runs (100 atoms): 36 to 182 s each on 16 vCPUs (AMD EPYC, Intel Xeon).", "r²SCAN relaxations in our DFT code at a strain of each sign, 25 runs (100 atoms): 54 to 302 s each on 16 vCPUs (AMD EPYC, Intel Xeon)."]}